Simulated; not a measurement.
{"formula": "AgGaMo2O8", "space_group": "P-3m1", "property": "phonon spectrum", "method": {"name": "harmonic phonons by finite displacements in r²SCAN", "program": "Our DFT code for the forces and phonopy 4.13 for the interpolation, with our own scripts for the force constants and sums", "known_error": "In our tests of r²SCAN, 11 of 136 crystals with a measured structure had an imaginary mode, and in 7 crystals whose lowest mode was at 20i to 73i cm⁻¹, VASP's lay within 9 cm⁻¹ of it."}, "notes": ["The force constants are from frozen waves at 4 distinct wavevectors, on a superlattice that is at least 11 Å across.", "The LO–TO splitting is from Born charges and ε∞ found by perturbation theory in our DFT code with r²SCAN.", "The zone's boundary is listed only where a wave doubles the cell.", "The dispersion's lines are in the reciprocal axes of the conventional cell, and run from Γ up to the wave that doubles the primitive cell. A point with * is interpolated, which is least sure for the lowest branches, and can make a real mode imaginary. At ζ = 0 the longitudinal modes have their shift for that direction.", "A negative frequency is an imaginary one.", "The remaining notes are on the crystal's structure and ground state.", "r²SCAN puts Cu's and Ag's filled d levels too high, so such a compound's gap is typically 0.8 to 1.5 eV too narrow, and can close."], "caution": "Some of these results are doubtful; see the notes after them.", "values": {"has_imaginary_modes": true, "most_imaginary_frequency_cm-1": -64, "most_imaginary_at": "M", "highest_frequency_cm-1": 999, "optical_frequencies_at_gamma_cm-1": [-57, -57, 60, 60, 67, 124, 126, 126, 141, 141, 156, 169, 227, 227, 260, 308, 308, 338, 338, 345, 346, 346, 356, 356, 374, 761, 761, 827, 827, 904, 941, 978, 990], "frequencies_at_zone_boundary_cm-1": {"M": [-64, 43, 48, 57, 69, 103, 114, 119, 128, 144, 167, 181, 200, 217, 229, 234, 236, 258, 260, 261, 292, 313, 314, 343, 356, 356, 372, 387, 763, 827, 851, 883, 915, 962, 968, 999], "A": [-41, -41, 38, 38, 64, 64, 64, 79, 118, 124, 124, 145, 145, 157, 158, 236, 236, 256, 297, 297, 309, 309, 352, 352, 373, 373, 375, 401, 763, 763, 826, 826, 939, 976, 976, 990], "L": [8, 62, 64, 70, 74, 105, 106, 116, 116, 130, 165, 182, 188, 216, 224, 236, 243, 253, 253, 272, 293, 315, 323, 347, 349, 350, 370, 371, 766, 823, 867, 885, 902, 962, 973, 987]}, "dispersion_cm-1": {"(ζ, 0, 0)": {"ζ = 0": [-57, -57, 0, 0, 0, 60, 63, 67, 124, 126, 130, 141, 141, 156, 169, 227, 259, 279, 308, 326, 338, 338, 345, 346, 346, 356, 360, 374, 761, 761, 827, 904, 941, 961, 978, 990], "ζ = 1/4*": [-59, 27, 36, 56, 64, 78, 93, 112, 121, 126, 145, 157, 165, 172, 188, 231, 256, 270, 290, 298, 320, 328, 329, 339, 350, 361, 367, 381, 762, 798, 827, 903, 925, 962, 974, 996], "ζ = 1/2": [-64, 43, 48, 57, 69, 103, 114, 119, 128, 144, 167, 181, 200, 217, 229, 234, 236, 258, 260, 261, 292, 313, 314, 343, 356, 356, 372, 387, 763, 827, 851, 883, 915, 962, 968, 999]}, "(ζ, ζ, 0)": {"ζ = 0": [-57, -57, 0, 0, 0, 60, 63, 67, 124, 126, 130, 141, 141, 156, 169, 227, 259, 279, 308, 326, 338, 338, 345, 346, 346, 356, 360, 374, 761, 761, 827, 904, 941, 961, 978, 990], "ζ = 1/3*": [53, 54, 54, 91, 91, 103, 114, 114, 142, 142, 159, 163, 203, 215, 215, 242, 244, 244, 272, 278, 278, 308, 333, 344, 344, 352, 352, 394, 801, 801, 857, 896, 896, 964, 964, 999], "ζ = 1/2": [-64, 43, 48, 57, 69, 103, 114, 119, 128, 144, 167, 181, 200, 217, 229, 234, 236, 258, 260, 261, 292, 313, 314, 343, 356, 356, 372, 387, 763, 827, 851, 883, 915, 962, 968, 999]}, "(0, 0, ζ)": {"ζ = 0": [-57, -57, 0, 0, 0, 60, 60, 67, 126, 126, 131, 141, 141, 156, 169, 227, 227, 263, 308, 308, 338, 338, 346, 346, 356, 356, 374, 401, 761, 761, 827, 827, 941, 972, 978, 990], "ζ = 1/4*": [-49, -49, 24, 24, 50, 64, 64, 65, 122, 122, 127, 145, 145, 157, 163, 231, 231, 260, 301, 301, 323, 323, 347, 347, 367, 367, 374, 401, 762, 762, 827, 827, 940, 973, 978, 990], "ζ = 1/2": [-41, -41, 38, 38, 64, 64, 64, 79, 118, 124, 124, 145, 145, 157, 158, 236, 236, 256, 297, 297, 309, 309, 352, 352, 373, 373, 375, 401, 763, 763, 826, 826, 939, 976, 976, 990]}}, "density_of_states": {"bin_width_cm-1": 50, "percent_of_modes": [4, 11, 13, 9, 8, 10, 12, 9, 0, 0, 0, 0, 0, 0, 0, 3, 4, 3, 3, 8], "percent_imaginary": 1.6}, "mean_frequency_cm-1": null, "zero_point_energy_meV_per_atom": null, "vibrational_entropy_J_per_K_mol_atoms": null, "isochoric_heat_capacity_J_per_K_mol_atoms": null}, "structure": {"cell": {"a": 5.637, "c": 6.365}, "sites": [["Ag", "1a", 0, 0, 0], ["Ga", "1b", 0, 0, 0.5], ["Mo", "2d", "1/3", "2/3", 0.2273], ["O", "2d", "1/3", "2/3", 0.9581], ["O", "6i", 0.1598, 0.8402, 0.3153]], "relaxed_in": "r²SCAN", "starting_structure": "a calculated one from the Alexandria database"}, "ground_state": {"method": "r²SCAN", "program": "our DFT code", "energy_above_hull_meV_per_atom": 26, "magnetic_order": "none"}, "notes_on_the_results": {"notes": ["There are imaginary modes at 3 of the 4 wavevectors that were calculated. The lowest calculated mode is 64i cm⁻¹ at M. It has 92% of its kinetic energy on O. O moves furthest. So the crystal would distort at 0 K, unless zero-point motion prevents it. Heat can make such a structure stable, which harmonic phonons can't show.", "The optical frequencies at Γ are without the shift of the longitudinal modes, which takes none above the highest.", "The sums over the modes don't count as values, since they need every mode to be real. With every imaginary mode, which is 1.6% of all, taken as a real one of the same size, the sums over the zone give a mean frequency of 359 cm⁻¹, a zero-point energy of 66.7 meV per atom, and at 298 K an entropy of 24.9 and a heat capacity of 19.0 J/(K·mol of atoms). The lowest gap in the spectrum runs from 401 to 761 cm⁻¹."]}, "run_times": {"this_property": ["Our DFT code, r²SCAN single point, 13 runs (12 atoms, 144 k-points): 15 to 34 s each on 4 vCPUs (AMD EPYC), summing to 6.0 min.", "Our DFT code, r²SCAN single point, 29 runs (24 atoms, 72 k-points): 16 to 23 s each on 16 vCPUs (AMD EPYC), summing to 8.8 min.", "Our DFT code, r²SCAN DFPT permittivity and Born charges with their ground state (12 atoms, 4×4×4 k-mesh, further k-points of its own for the field's response): 8 s on 16 vCPUs (AMD EPYC).", "phonopy, phonon spectrum and thermal properties from given force constants (12 atoms): 4 s on 4 vCPUs (AMD EPYC).", "phonopy, phonon density of states from given force constants (12 atoms): 3 s on 4 vCPUs (AMD EPYC).", "phonopy, phonon dispersion from given force constants (12 atoms): 1 s on 4 vCPUs (AMD EPYC).", "Together these used 2.8 vCPU-hours."]}}